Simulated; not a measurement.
{"formula": "Cr2FeCo9", "space_group": "P4/mmm", "property": "magnetic ground state among collinear orders", "method": {"name": "r²SCAN", "program": "dft", "known_error": "On metals of V to Ni other than oxides and halides in our tests, it told rightly whether a magnet has a net moment or is an antiferromagnet in 82 of 96, made strong magnets' net moments 14% too large on average, and gave moments to 13 of 22 that have no magnetic order. Its competing phases and elements may have used any of our builds. Put on one zero, their energies agreed within 0.13 meV per atom in nine of ten, but about one magnetic run in fifty ended in another state."}, "notes": ["The moments are spins alone, and a site's is that within a sphere whose radius is about 0.4 of its atom's shortest bond.", "A label such as Co1 counts that element's sites, in the structure's order.", "Moments that are too large can reverse the polarisation's sign, as they do in iron.", "r²SCAN puts the magnetic metals Cr, Fe and Co too low in energy beside many of their compounds, so one that has been made can seem unstable, most of all where that element is among its competing phases.", "In our tests r²SCAN made most magnetic metals' net moments too large, a few by over half. A weak moment can be several times too large, and even a large one may not be real."], "caution": "Some of these results are doubtful; see the notes after them.", "values": {"magnetic_order": "ferrimagnetic", "kind_of_order_is_decided_in_this_method": true, "net_moment_μB_per_formula_unit": 10.35, "magnetisation_T": 0.91, "site_moments_μB": {"Cr": -2.81, "Fe": 3.02, "Co1": 1.85, "Co2": 1.4, "Co3": 1.45, "Co4": 1.73}, "spin_polarisation_at_fermi_level_percent": -81, "list_of_orders": [{"order": "the ground state's order (spins opposed in all of the Co4–Cr pairs at 2.50 Å, none of the Co1–Fe pairs at 2.50 Å and none of the Co2–Co3 pairs at 2.51 Å)", "energy_meV_per_magnetic_atom": 0}, {"order": "spins opposed in all of the Co4–Cr pairs at 2.50 Å, none of the Co1–Fe pairs at 2.50 Å and half of the Co2–Co3 pairs at 2.51 Å", "energy_meV_per_magnetic_atom": 42}, {"order": "spins opposed in half of the Co4–Cr pairs at 2.50 Å, none of the Co1–Fe pairs at 2.50 Å and none of the Co2–Co3 pairs at 2.51 Å (0.9 to 2.8 μB on Cr)", "energy_meV_per_magnetic_atom": 47}, {"order": "Co opposed to Cr and Fe (spins opposed in all of the Co4–Cr pairs at 2.50 Å, all of the Co1–Fe pairs at 2.50 Å and none of the Co2–Co3 pairs at 2.51 Å)", "energy_meV_per_magnetic_atom": 102}, {"order": "Cr and Co opposed to Fe (spins opposed in none of the Co4–Cr pairs at 2.50 Å, all of the Co1–Fe pairs at 2.50 Å and none of the Co2–Co3 pairs at 2.51 Å) (1.9 μB on Cr)", "energy_meV_per_magnetic_atom": 211}]}, "structure": {"cell": {"a": 3.537, "c": 10.644}, "sites": [["Cr", "2g", 0, 0, 0.3325], ["Fe", "1a", 0, 0, 0], ["Co", "1c", 0.5, 0.5, 0], ["Co", "2e", 0, 0.5, 0.5], ["Co", "2h", 0.5, 0.5, 0.3332], ["Co", "4i", 0, 0.5, 0.167]], "relaxed_in": "r²SCAN", "starting_structure": "a calculated one from the Alexandria database"}, "ground_state": {"method": "r²SCAN", "program": "dft", "energy_above_hull_meV_per_atom": 157}, "notes_on_the_results": {"notes": ["By their coarse meshes of k-points, the list's energies can be several meV off.", "The polarisation is averaged over about 0.1 eV, and is negative since it favours the minority spin.", "Spins are opposed in all of the Co4–Cr pairs at 2.50 Å and in none of the Co1–Fe pairs at 2.50 Å.", "This is the lowest state found from 69 collinear starts. The list's distances and energies, per Cr or Fe or Co atom, are from rougher runs with fewer k-points, on the structure relaxed from parallel spins. Some spins of a parallel start turned over by themselves, so there is no relaxed parallel state to compare with. The list leaves out further states, from +54 up."]}}